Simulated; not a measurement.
{"formula": "Hf4Ti2In3", "space_group": "C2/m", "property": "magnetic ground state among collinear orders", "method": {"name": "r²SCAN", "program": "dft", "known_error": "On metals with no moment on V to Ni or in an f shell in our tests, it told rightly whether a magnet has a net moment or is an antiferromagnet in 4 of 7, gave moments to 7 of 18 that have no magnetic order, and made weak magnets' moments several times too large. Its competing phases and elements may have used any of our builds. Put on one zero, their energies agreed within 0.13 meV per atom in nine of ten, but about one magnetic run in fifty ended in another state."}, "notes": ["The moments are spins alone, and a site's is that within a sphere whose radius is about 0.4 of its atom's shortest bond.", "A label such as Hf1 counts that element's sites, in the structure's order.", "The values with spin–orbit coupling rest on a further run, with no atom moved and the spins started along c. All the others leave it out."], "caution": "Some of these results are doubtful; see the notes after them.", "structure": {"cell": {"a": 13.883, "b": 4.072, "c": 6.983, "beta": 109.01}, "sites": [["Hf", "4i", 0.2237, 0, 0.3276], ["Hf", "4i", 0.4447, 0, 0.6678], ["Ti", "4i", 0.3314, 0, 1.0003], ["In", "2a", 0, 0, 0], ["In", "4i", 0.1178, 0, 0.6764]], "relaxed_in": "r²SCAN", "starting_structure": "a calculated one from the Alexandria database"}, "values": {"magnetic_order": "antiferromagnetic", "kind_of_order_is_decided_in_this_method": true, "net_moment_μB_per_formula_unit": 0.0, "site_moments_μB": {"Hf1": [0.1, -0.1], "Hf2": [0.12, -0.12], "Ti": [0.71, -0.71]}, "with_spin_orbit": {"sizes_of_spin_moments_μB": {"Ti": 0.69}}, "without_it_on_the_same_k_points": {"sizes_of_spin_moments_μB": {"Ti": 0.7}}, "list_of_orders": [{"order": "the ground state's order (spins opposed in all of the Ti–Ti pairs at 2.99 Å and all at 6.95 Å)", "energy_meV_per_magnetic_atom": -4.7}, {"order": "spins opposed in all of the Ti–Ti pairs at 2.99 Å and none at 6.95 Å (0.4 μB on Ti)", "energy_meV_per_magnetic_atom": -0.9}, {"order": "no moments", "energy_meV_per_magnetic_atom": 0}]}, "ground_state": {"method": "r²SCAN", "program": "dft", "energy_above_hull_meV_per_atom": 34}, "notes_on_the_results": {"notes": ["By their coarse meshes of k-points, the list's energies can be several meV off.", "Spins are opposed in all of the Ti–Ti pairs at 3.04 Å and in none at 4.07 Å. The spins form alternating (100) layers, 2.1 to 4.4 Å apart. Only some starts reach its moments, and DFT often gives such a metal moments that the real one lacks, so this one's may not be real.", "This is the lowest state found from 15 collinear starts. The list's distances and energies, per Ti, are from rougher runs with fewer k-points, on the structure relaxed from parallel spins. With the two compared states relaxed and with the full k-points, this state lies 8.1 meV per Ti below the state without moments."]}}